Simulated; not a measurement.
{"formula": "KTlCaBr6", "space_group": "P-31c", "property": "relaxed structure and formation energy", "method": {"name": "r²SCAN+rVV10", "program": "our DFT code"}, "notes": ["A learned potential took the relaxation's first steps, and DFT finished it. No distortion of lower symmetry was looked for, except any that an order of spins or orbitals brings, so the crystal may be unstable against one.", "The values with spin–orbit coupling rest on a further run, with no atom moved. All the others leave it out. In our tests on six compounds, our DFT code and VASP differed by 0.01 eV per atom on average in the coupling's effect on the formation energy.", "The hull is built from a list of measured and predicted phases of these elements, in the same method. Most of those were relaxed by a learned potential and then loosely by DFT, which in a few left the potential's cell as it was.", "Without spin–orbit coupling, which lowers free atoms of Tl, Pb, Bi and Po, the cohesive energy is too high.", "The formation energy is relative to bcc K, hcp Tl, fcc Ca and solid Br₂.", "Our list of phases has no other structure of this formula, so none was compared.", "The gap of a halide in r²SCAN+rVV10 is typically 25 to 35% too narrow, by our tests."], "values": {"formation_energy_eV_per_atom": -1.457, "energy_above_hull_meV_per_atom": 24, "cohesive_energy_eV_per_atom": 3.06, "band_gap_eV": 2.14, "gap_is_direct": false, "least_direct_gap_eV": 2.16, "density_g_per_cm3": 4.02, "volume_Å3_per_atom": 35.0, "magnetic_order": "none", "formation_energy_with_spin_orbit_eV_per_atom": -1.447, "band_gap_with_spin_orbit_eV": 2.06, "least_direct_gap_with_spin_orbit_eV": 2.06, "dimensions_of_bonding": 3, "is_polar": false, "nearest_neighbours_Å": {"Tl–Br": 2.77, "Ca–Br": 2.88, "K–Br": 3.23}, "neighbours": {"K": "6 Br at 3.23 Å [KBr₆ octahedron]", "Tl": "6 Br at 2.77 Å [TlBr₆ octahedron, angles 86 to 96°]", "Ca": "6 Br at 2.88 Å [CaBr₆ octahedron, angles 82 to 96°]", "Br": "1 Tl at 2.77 Å, 1 Ca at 2.88 Å and 1 K at 3.23 Å"}, "lowest_mixture_of_other_formulas": [{"formula": "KCaBr3", "space_group": "Cmcm", "share_of_atoms": 0.556, "formation_energy_eV_per_atom": -2.205, "structure_is_from": "the Materials Project"}, {"formula": "TlBr3", "space_group": "C2/m", "share_of_atoms": 0.444, "formation_energy_eV_per_atom": -0.577, "structure_is_by_analogy": true}], "energy_above_that_mixture_meV_per_atom": 24}, "structure": {"cell": {"a": 7.284, "c": 13.709}, "sites": [["K", "2b", 0, 0, 0], ["Tl", "2c", "1/3", "2/3", 0.25], ["Ca", "2d", "2/3", "1/3", 0.25], ["Br", "12i", 0.0122, 0.3745, 0.1315]], "relaxed_in": "r²SCAN+rVV10", "before_relaxation": {"source": "a calculated one from the Alexandria database", "space_group": "P-31c", "cell": {"a": 7.413, "c": 14.423}, "sites": [["K", "2b", 0, 0, 0], ["Tl", "2c", "1/3", "2/3", 0.25], ["Ca", "2d", "2/3", "1/3", 0.25], ["Br", "12i", 0.0109, 0.3748, 0.1363]]}}, "notes_on_the_results": {"notes": ["Through its 6 Br, Tl shares edges with 3 Ca. Through its 6 Br, Ca shares edges with 3 Tl. That count leaves out K.", "No moments survive from a start with parallel spins.", "The band gap is indirect, from M to Γ. The least direct gap lies at Γ."], "on_the_method": {"known_error": "On compounds with a large volume per atom in our tests, it missed measured formation enthalpies by 0.06 eV per atom and volumes by 1.7% on average. Its competing phases and elements may have used any of our builds. Put on one zero, their energies agreed within 0.13 meV per atom in nine of ten, but about one magnetic run in fifty ended in another state."}}, "run_times": {"relaxation_and_ground_state": ["The learned potential PET-MAD, first guess at the structure, which DFT may not use (18 atoms): 14 s on 4 vCPUs (AMD EPYC).", "Our DFT code, r²SCAN+rVV10 single point, 2 runs (18 atoms): 8 s (75 k-points) and 11 s (32 k-points, spin-polarised) on 16 vCPUs (Intel Xeon).", "Our DFT code, r²SCAN+rVV10 single point (18 atoms, 12 k-points): 14 s on 4 vCPUs (Intel Xeon).", "Our DFT code, r²SCAN+rVV10 relaxation (18 atoms, 32 k-points, 7 steps): 14 s on 16 vCPUs (Intel Xeon).", "Our DFT code, r²SCAN+rVV10 single point with band energies, 2 runs (18 atoms, 32 k-points): 8 s (bands at 9 k-points) and 10 s (bands at 29 k-points) on 16 vCPUs (Intel Xeon).", "Our DFT code, r²SCAN+rVV10+SOC single point with band energies (18 atoms, 12 k-points, bands at 8 k-points): 19 s on 16 vCPUs (Intel Xeon).", "Together these used 21 vCPU-minutes."]}}